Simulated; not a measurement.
{"formula": "RbKIn2Br4", "space_group": "P2/m", "property": "Bader charges", "method": {"name": "r²SCAN+rVV10, with Bader's analysis of the density", "program": "our DFT code", "known_error": "In our tests on over 100 crystals, our DFT code's and VASP's mean charges of an element differed by 0.01 e in the median, and by about 0.3 e at most, in perchlorates, where our DFT code's match a calculation with all the electrons."}, "notes": ["A Bader charge is not an oxidation state: in a salt it's usually smaller, and in an alloy it also counts how the atoms share the space.", "Our own script averages the atoms' charges, and gives any maximum of the density on a bond between two like atoms of a non-metal or metalloid to those atoms.", "The remaining notes are on the crystal's structure and ground state.", "The gap of a halide in r²SCAN+rVV10 is typically 25 to 35% too narrow, by our tests."], "values": {"mean_charges_e": {"Rb": 0.83, "K": 0.84, "In": 0.72, "Br": -0.78}, "mean_basin_volumes_Å3": {"Rb": 28.4, "K": 22.4, "In": 32.7, "Br": 44.2}}, "structure": {"cell": {"a": 8.153, "b": 4.69, "c": 8.132, "beta": 109.38}, "sites": [["Rb", "1a", 0, 0, 0], ["K", "1f", 0, 0.5, 0.5], ["In", "1e", 0.5, 0.5, 0], ["In", "1g", 0.5, 0, 0.5], ["Br", "2m", 0.2491, 0, 0.7439], ["Br", "2n", 0.2536, 0.5, 0.2572]], "relaxed_in": "r²SCAN+rVV10", "starting_structure": "a calculated one from the Alexandria database"}, "ground_state": {"method": "r²SCAN+rVV10", "program": "our DFT code", "energy_above_hull_meV_per_atom": 59, "magnetic_order": "none"}, "run_times": {"this_property": ["Our DFT code, r²SCAN+rVV10 single point with Bader charges (8 atoms, 120 k-points): 30 s on 4 vCPUs (Intel Xeon)."]}}